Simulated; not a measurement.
{"formula": "CuHg2F8", "space_group": "C2/m", "property": "electric field gradients and quadrupole couplings", "method": {"name": "r²SCAN", "program": "dft", "known_error": "These runs use the DFT code's usual PAW data, as the ground state did."}, "notes": ["The gradients are for atoms at rest. Vzz is the tensor's principal value of largest size. A coupling is the size of eQVzz/h, for the isotope's tabulated quadrupole moment Q (Stone, IAEA, INDC(NDS)-0833, 2021). A site's number counts its element's sites in the structure's order.", "Spin–orbit coupling is left out, which can move the gradients at and beside Hg. In our tests it moved some heavy elements' by next to nothing, and Bi's in Bi₂Se₃ by over half.", "We haven't compared a gradient at Hg with measurement, so the known error doesn't cover it.", "The gradients are those of the magnetic state, whose order, uneven filling of the orbitals or slight distortion can give a site a gradient or an asymmetry that the structure's symmetry forbids. Where it makes a site's atoms differ, the largest is given. An NQR line leaves out the hyperfine field of that order, which would split it.", "The remaining notes are on the crystal's structure and ground state.", "Without a U, r²SCAN can turn an insulating oxide or halide with moments into a metal.", "r²SCAN can give a metal moments that are too large, or that the real one lacks, and can choose the wrong order."], "caution": "Some of these results are doubtful; see the notes after them.", "values": {"sites": {"Cu": {"Vzz_1e21_V_per_m2": 2.14, "asymmetry": 0.4, "isotope": "63Cu", "quadrupole_coupling_size_MHz": 11.4, "highest_NQR_line_MHz": 5.85}, "Hg": {"Vzz_1e21_V_per_m2": 7.91, "asymmetry": 0.79, "Vzz_axis": "along b (towards a neighbouring F)", "isotope": "201Hg", "quadrupole_coupling_size_MHz": 74.0, "highest_NQR_line_MHz": 40.7}, "F1": {"Vzz_1e21_V_per_m2": 26.8, "asymmetry": 0.02}, "F2": {"Vzz_1e21_V_per_m2": -11.5, "asymmetry": 0.1}, "F3": {"Vzz_1e21_V_per_m2": 17.4, "asymmetry": 0.54}}}, "structure": {"cell": {"a": 9.201, "b": 7.139, "c": 4.584, "beta": 108.95}, "sites": [["Cu", "2a", 0, 0, 0], ["Hg", "4i", 0.3352, 0, 0.6562], ["F", "4i", 0.1191, 0, 0.7555], ["F", "4i", 0.412, 0, 0.2061], ["F", "8j", 0.1321, 0.1796, 0.2503]], "relaxed_in": "r²SCAN", "starting_structure": "a calculated one from the Alexandria database"}, "ground_state": {"method": "r²SCAN", "program": "dft", "energy_above_hull_meV_per_atom": 26, "magnetic_order": "antiferromagnetic", "kind_of_order_is_decided_in_this_method": false}, "notes_on_the_results": {"notes": ["At Cu, F1, F2 and F3, a coarser mesh of k-points may change the gradient by up to a quarter, or by 0.04 × 10²¹ V/m² where it is small.", "The remaining notes are on the crystal's structure and ground state.", "The magnetic order is undecided, since the lowest states are too close to rank with confidence."]}, "run_times": {"this_property": ["r²SCAN single point with electric field gradients (22 atoms, 726 k-points, spin-polarised): 1.7 min on 16 vCPUs (Intel Xeon).", "r²SCAN single point with electric field gradients on a coarser k-mesh as a check (22 atoms, 360 k-points, spin-polarised): 1.8 min on 16 vCPUs (Intel Xeon).", "Together these used 56 vCPU-minutes."]}}